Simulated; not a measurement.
{"formula": "Mg3SeS2", "space_group": "Immm", "property": "point defect", "of": {"defect": "interstitial H"}, "method": {"name": "HSE06 supercell at one k-point, with the atoms held where r²SCAN left them after a search in PBEsol, and corrected for its size", "program": "VASP 6.6.1, with our DFT code for the band gap and the permittivities, and pydefect 0.10.1 for the correction", "known_error": "This sort of defect wasn't checked systematically, but donors' levels deeper than 0.1 eV were 0.3 eV from measured ones on average, and anion vacancies' 0.5 eV."}, "notes": ["Charges from +1 to −1 were calculated, in a supercell of 54 atoms whose images lie 11.2 Å apart. There, at one mean-value k-point, away from Γ, VASP relaxed eleven defect structures with PBEsol, and then, with r²SCAN, the best at each charge that the defect held. A relaxation stops, often at its first step in the second functional, once it is predicted to gain under 4 meV more in the first or 8 meV in the second, and that gain is counted. One that runs out of steps may have up to 50 meV left. The size correction (after Kumagai and Oba) uses a static permittivity of 15.5 to 17.0 by axis.", "Only its likeliest places were calculated, so a lower one may have been missed. Only the nearest neighbours are listed, so longer bonds may be left out.", "The remaining notes are on the crystal's structure and ground state.", "The gap in r²SCAN is typically 20 to 30% too narrow, by our tests."], "caution": "Some of these results are doubtful; see the notes after them.", "values": {"host_band_gap_eV": 3.22, "stable_charges": null, "transition_levels": [{"charges": "+1/-1", "above_valence_band_eV": null, "below_conduction_band_eV": null}]}, "structure": {"cell": {"a": 3.74, "b": 5.302, "c": 11.236}, "sites": [["Mg", "2a", 0, 0, 0], ["Mg", "4i", 0, 0, 0.3254], ["Se", "2d", 0.5, 0, 0.5], ["S", "4j", 0.5, 0, 0.1665]], "relaxed_in": "r²SCAN", "starting_structure": "a calculated one from the Alexandria database"}, "ground_state": {"method": "r²SCAN", "program": "our DFT code", "energy_above_hull_meV_per_atom": 15, "magnetic_order": "none"}, "notes_on_the_results": {"notes": ["VASP then ran HSE06 on three of the defect's structures and on the perfect cell, with the atoms held. Those are the states that were stable in r²SCAN or might become so, and the hybrid hasn't tested any other charge. The valence-band top is the perfect cell's highest level, moved by r²SCAN's step from its k-point to the true top, and the gap of 3.2 eV is HSE06's by our DFT code.", "As the Fermi level rises through the gap, the defect's charge seems to go from +1 to −1. (+1/−1) isn't settled: at a charge of 0, the study in r²SCAN, with self-interaction taken out, traps its electron, and the hybrid binds it less than that study does, and by under 0.6 eV if at all, on a structure from that study. Whatever that state's energy, the charges +1 and −1 cross 2.50 eV above the valence-band top and 0.72 eV below the conduction-band bottom, so the donor level is at least that deep. The charge of −1 may not be stable at all, since the state at a charge of 0 may lie lower.", "Counting from the valence-band top, the study from r²SCAN's energies, in the same gap, has (+1/0) at 2.18 eV; (0/−1) unsettled at 2.79 eV. That study's energy at a charge of 0 isn't plain r²SCAN's, whose self-interaction tends to spread a carrier. The trapped electron's energy is taken from its orbital, as calculated in the same structure without that carrier. Not all of that study's levels are settled.", "At a charge of +1, it has 1 S at 1.40 Å. At a charge of −1, it has 3 Mg at 1.83 to 2.20 Å.", "With self-interaction taken out, the study in r²SCAN traps an electron 1.04 eV from the conduction-band bottom, at a charge of 0. Methods can differ by half an eV or more on such a carrier, even on one structure.", "These further numbers aren't settled. A state at a charge of 0 isn't counted, since a carrier is bound less than in r²SCAN with its self-interaction taken out. If it is counted, then by HSE06's own states, at +1, 0 and −1, the metastable (+1/0) lies 0.30 eV below the conduction-band bottom.", "HSE06 often makes so wide a gap too narrow, by a few tenths of an eV or, in the widest, by over 2 eV, so levels may lie further from one edge or both than is given, and one just inside the true gap may be missed."]}, "run_times": {"this_property": ["Our DFT code, r²SCAN single point (6 atoms, 72 k-points): 7 s on 4 vCPUs (AMD EPYC).", "Our DFT code, HSE06 single point with band energies (6 atoms, 72 k-points, bands at 1 k-point): 22 s on 16 vCPUs (AMD EPYC).", "Our DFT code, r²SCAN single point with band energies (6 atoms, 243 k-points, bands at 4 k-points): 10 s on 4 vCPUs (AMD EPYC).", "Our DFT code, r²SCAN DFPT Γ-point phonons, permittivity and Born charges with their ground state (6 atoms, 135 k-points, further k-points of its own for the field's response): 13 s on 16 vCPUs (AMD EPYC).", "pydefect, finite-size charge corrections, 19 runs: 2 to 3 s each on 4 vCPUs, summing to 41 s.", "Its runs, timed or not, include those on the perfect crystal, and the semilocal search for the defect's structures."]}}